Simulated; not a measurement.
{"formula": "Ti5NbC3", "space_group": "C2/m", "property": "electric field gradients and quadrupole couplings", "method": {"name": "r²SCAN", "program": "dft", "known_error": "In our tests on 74 crystals, 83 quadrupole couplings of various elements lay typically 10% from the measured ones, and within 25% four times in five, though small ones can be far off."}, "notes": ["The gradients are for atoms at rest. Vzz is the tensor's principal value of largest size. A coupling is the size of eQVzz/h, for the isotope's tabulated quadrupole moment Q (Stone, IAEA, INDC(NDS)-0833, 2021). A site's number counts its element's sites in the structure's order."], "caution": "Some of these results are doubtful; see the notes after them.", "structure": {"cell": {"a": 9.531, "b": 7.106, "c": 7.824, "beta": 115.09}, "sites": [["Ti", "4g", 0, 0.2995, 0], ["Ti", "4i", 0.2334, 0, 0.0295], ["Ti", "4i", 0.4316, 0, 0.6338], ["Ti", "8j", 0.1684, 0.2018, 0.6699], ["Nb", "4i", 0.0995, 0, 0.3012], ["C", "2a", 0, 0, 0], ["C", "2c", 0, 0, 0.5], ["C", "4i", 0.3341, 0, 0.8346], ["C", "4i", 0.3377, 0, 0.3319]], "relaxed_in": "r²SCAN", "starting_structure": "a calculated one from the Alexandria database"}, "values": {"sites": {"Ti1": {"Vzz_1e21_V_per_m2": 7.87, "asymmetry": 0.72, "isotope": "49Ti", "quadrupole_coupling_size_MHz": 47.0, "highest_NQR_line_MHz": 9.52}, "Ti2": {"Vzz_1e21_V_per_m2": 7.79, "asymmetry": 0.78, "isotope": "49Ti", "quadrupole_coupling_size_MHz": 46.5, "highest_NQR_line_MHz": 9.32}, "Ti3": {"Vzz_1e21_V_per_m2": 8.25, "asymmetry": 0.72, "isotope": "49Ti", "quadrupole_coupling_size_MHz": 49.3, "highest_NQR_line_MHz": 9.97}, "Ti4": {"Vzz_1e21_V_per_m2": 6.79, "asymmetry": 0.92, "isotope": "49Ti", "quadrupole_coupling_size_MHz": 40.6, "highest_NQR_line_MHz": 7.91}, "Nb": {"Vzz_1e21_V_per_m2": 15.7, "asymmetry": 0.84, "Vzz_axis": "along b", "isotope": "93Nb", "quadrupole_coupling_size_MHz": 121, "highest_NQR_line_MHz": 19.0}, "C1": {"Vzz_1e21_V_per_m2": -0.64, "asymmetry": 0.33}, "C2": {"Vzz_1e21_V_per_m2": 0.92, "asymmetry": 0.73}, "C3": {"Vzz_1e21_V_per_m2": 0.36, "asymmetry": 0.82}, "C4": {"Vzz_1e21_V_per_m2": 0.51, "asymmetry": 0.47}}}, "ground_state": {"method": "r²SCAN", "program": "dft", "energy_above_hull_meV_per_atom": 42, "magnetic_order": "none"}, "notes_on_the_results": {"notes": ["By Löwdin's projections, Nb's d orbitals hold 4.22 electrons, and dxy + dx²−y² − (dxz + dyz)/2 − dz² is −0.03, with z along the axis of Vzz. These counts move charge from anions to cations, so they compare only between sites with like neighbours, and to about 0.03 electron. A positive imbalance makes Vzz more positive, but uneven p orbitals, which aren't counted, often outweigh it.", "At Ti1, Ti2, Ti3, Ti4, C1, C2, C3 and C4, a coarser mesh of k-points may change the gradient by up to a quarter, or by 0.04 × 10²¹ V/m² where it is small.", "Where the asymmetry is near 1, Vzz's sign and axis say little."]}, "run_times": {"this_property": ["r²SCAN single point with electric field gradients, 2 runs (18 atoms): 18 s (378 k-points) and 32 s (847 k-points) on 16 vCPUs (AMD EPYC).", "r²SCAN single point (18 atoms, 378 k-points): 27 s on 16 vCPUs (AMD EPYC).", "Together these used 21 vCPU-minutes."]}}